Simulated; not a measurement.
{"molecule": "BHBr2", "what": "The cross section and rate for the ionisation of dibromoborane by electrons, with its polarisability, in the gas", "formula": "HBBr2", "about": "Each species is calculated as one molecule in vacuum, in its lowest form found. Molecules are chosen to fill series, and some have never been made.", "series": ["The ions of MHBr2, in the gas", "The ions of BBr2X, in the gas", "The ions of BHX2, in the gas", "The ions of BH₃₋ₙBrₙ, in the gas", "The ions of BHBrₙ, in the gas"], "method": {"structure": "The lowest form found of the neutral, a singlet, from starts that the learned potential OrbMol-v2 proposed. It was relaxed in ωB97X-D3(BJ), in PySCF.", "cross_section": "The binary-encounter-Bethe (BEB) model of Kim and Rudd (Phys. Rev. A 50, 3954), a formula with no fitted constant, on the binding and kinetic energies of Hartree–Fock orbitals from PySCF 2.15.1. Those are in def2-TZVP. The level with the largest share (94%) of the orbital that ωB97X-D3(BJ)'s ion lacks is moved to ωB97M-V's vertical ionisation energy, as is any that lies above that, and the others keep Hartree–Fock's energies, which are often too deep. The rates depend strongly on those levels, so they're rougher than the peak. It's the total over all the ions that a collision gives, but leaves out excitation followed by autoionisation. Orbitals of like energies are listed together. Atoms beyond Ne have that basis uncontracted, and SBKJC core potentials, after Huo and Kim (Chem. Phys. Lett. 319, 576). Ionisation from those cores is left out.", "on_G₀W₀'s_levels": "The same sum, on ωB97X-D3(BJ)'s orbitals in that basis, with their binding energies from PySCF's G₀W₀ (density-fitted, by analytic continuation), and with no level moved. Each estimates a band of the photoelectron spectrum, without spin–orbit coupling, though beyond about 20 eV a real band often breaks up into satellites. Levels that DFT puts deeper than 40 eV only keep DFT's energies, and are marked so. A level's make-up is Löwdin's, in the free atoms' orbitals.", "dipole_and_polarisability": "ωB97M-V without its VV10 term, in PySCF, with all electrons in x2c-TZVPPall and diffuse functions. The polarisability is the electronic part alone, from the dipole in small static fields."}, "checks_against_measurements": ["On 13 measured peak cross sections of main-group molecules (etchants, CO2 and halides of Si, Ga, Ge and Sn), BEB on Hartree–Fock's levels is off by a mean of 1.54 Å² (20.6%), and it misses the limits that were set beforehand (20% in values, 50% in their differences, and 85% of those with the right sign). Its mean signed error is -9.8%, and its largest is 3.71 Å². Its differences between related molecules are 38% off, and 10 of the 11 that are clearly not zero have the right sign. On those 13, BEB on G₀W₀'s levels is off by 22.7%, and misses the limits too. On 7 more (alcohols, oxides of nitrogen and C2H2), which are too few to judge, the two are off by 12.5% and 20.6%, or 16.1% and 19.5% with a rough value for SiMe4.", "The rates, and the cross sections away from the peak, aren't checked.", "On 240 measured photoelectron bands up to 20 eV, of 50 small closed-shell molecules with no metal (matched in order), G₀W₀ is off by a mean of 0.24 eV (1.6%) and at most 1.0 eV, which passes the limit of 3% that was set beforehand. On 58 measured first bands of closed shells, many with heavy atoms, G₀W₀ is off by a mean of 0.15 eV (1.3%) and at most 0.5 eV, which passes the limit of 3% that was set beforehand. Radicals' aren't checked.", "On 16 measured polarisabilities (of hydrides, halides, three metallocenes and OsO4), ωB97M-V is off by a mean of 0.31 Å³ (3.6%), which passes the limit of 6% that was set beforehand, as do its trends. It had no case like this one, so this counts as unchecked."], "vertical_ionisation_energy_eV": {"ωB97M-V": 10.83, "PBE0-D3(BJ)": 10.59, "r²SCAN-D4": 10.49, "B2GP-PLYP-D3(BJ)": 10.84, "CCSD(T)": 10.88}, "Hartree–Fock_orbitals_[binding_eV,kinetic_eV,electrons]": [[11.3, 19.6, 2, "moved to the ionisation energy"], [11.6, 18.9, 4], [12.9, 16.4, 2], [14.3, 20.8, 2], [15.3, 19.1, 2], [18.9, 23.5, 2], [28.5, 14.1, 2], [29.6, 14.2, 2], [210.1, 296.9, 2]], "BEB_cross_section_Å²": {"12 eV": 0.256, "15 eV": 1.65, "20 eV": 4.19, "30 eV": 7.34, "50 eV": 9.55, "70 eV": 9.75, "100 eV": 9.17, "200 eV": 6.9, "500 eV": 3.88, "1000 eV": 2.31}, "its_peak": {"eV": 64, "Å²": 9.78}, "BEB_rate_coefficient_for_Maxwellian_electrons_m³_per_s": {"kT = 2 eV": {"value": 2.3e-16, "with_the_methods'_highest_and_lowest_ionisation_energies": [2.2e-16, 2.5e-16]}, "kT = 3 eV": {"value": 2.1e-15, "with_the_methods'_highest_and_lowest_ionisation_energies": [2.1e-15, 2.2e-15]}, "kT = 5 eV": {"value": 1.4e-14, "with_the_methods'_highest_and_lowest_ionisation_energies": [1.4e-14, 1.5e-14]}, "kT = 10 eV": {"value": 7.4e-14, "with_the_methods'_highest_and_lowest_ionisation_energies": [7.3e-14, 7.5e-14]}}, "on_G₀W₀'s_levels": {"G₀W₀_levels_[binding_eV,kinetic_eV,electrons,make-up]": [[10.9, 19.8, 2, "100% Br 4p"], [11.2, 19.3, 4, "92% Br 4p"], [12.5, 16.6, 2, "78% Br 4p, 20% B 2p"], [13.8, 21.0, 2, "76% Br 4p"], [14.5, 19.0, 2, "43% Br 4p, 30% B 2p"], [17.5, 24.4, 2, "33% Br 4p, 30% B 2s"], [24.5, 14.3, 2, "81% Br 4s"], [25.3, 14.5, 2, "76% Br 4s"], [189.3, 296.4, 2, "100% B 1s", "DFT's"]], "BEB_cross_section_Å²": {"12 eV": 0.346, "15 eV": 1.93, "20 eV": 4.67, "30 eV": 8.06, "50 eV": 10.3, "70 eV": 10.5, "100 eV": 9.83, "200 eV": 7.35, "500 eV": 4.11, "1000 eV": 2.44}, "its_peak": {"eV": 62, "Å²": 10.6}, "BEB_rate_coefficient_for_Maxwellian_electrons_m³_per_s": {"kT = 2 eV": 2.6e-16, "kT = 3 eV": 2.4e-15, "kT = 5 eV": 1.6e-14, "kT = 10 eV": 8.1e-14}, "agreement": "Its first level, at 10.93 eV, is within 1% of ωB97M-V's vertical ionisation energy without its spin–orbit shift. Its peak is 8% above that on Hartree–Fock's levels, and its rate at kT = 3 eV is 14% above theirs."}, "in_ωB97M-V": {"dipole_moment_D": 0.38, "mean_polarisability_Å³": 8.59}, "atoms_in_ωB97X-D3(BJ)_Å": "B 0.000 0.000 0.000; H 0.330 -0.796 -0.813; Br 0.068 1.844 -0.414; Br -0.587 -0.586 1.699", "run_times": ["ωB97X-D3(BJ) relaxations of a neutral species, with its vibrations, and its single points in four functionals and with spin–orbit coupling, and its ions at that structure, its Hartree–Fock orbitals and its dipole in small fields, in PySCF (4 atoms): 308 s on 4 vCPUs (AMD EPYC).", "ωB97X-D3(BJ) single points of a neutral and its cation, with the neutral's Hartree–Fock orbitals and G0W0 levels, in PySCF (4 atoms): 26 s on 4 vCPUs (AMD EPYC)."]}